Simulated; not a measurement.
{"formula": "Mg2FeO3", "space_group": "Cm", "property": "band gap", "method": {"name": "HSE06, without phonons or spin–orbit coupling", "program": "dft", "known_error": "In our tests on 44 magnetic insulators of 3d metals, HSE06 missed the measured gap, mostly an edge of absorption, by 0.7 eV on average, and was usually too wide."}, "notes": ["Whether the gap is direct is judged in the zone of the magnetic cell, which is twice as large as the crystal's primitive cell and folds its bands.", "Excitations within a partly filled d shell can absorb light far below this gap.", "The remaining notes are on the crystal's structure and ground state.", "r²SCAN+U can choose the wrong magnetic order, or give one to a crystal that really has none.", "With a U, an order of the d orbitals can distort a crystal far more than it really does."], "caution": "The crystal's structure or ground state is in some doubt; see the notes after the results.", "values": {"band_gap_eV": 3.38, "gap_type": "direct", "least_direct_gap_eV": 3.38, "sizes_of_the_largest_moments_within_atomic_spheres_μB": {"Fe": 3.46}}, "structure": {"cell": {"a": 5.225, "b": 8.972, "c": 5.249, "beta": 110.29}, "sites": [["Mg", "2a", 0, 0, 0], ["Mg", "2a", 0.4919, 0, 0.508], ["Mg", "4b", 0.4928, 0.3323, 0.4969], ["Fe", "4b", 0.4888, 0.1681, 0.0002], ["O", "2a", 0.2298, 0, 0.7391], ["O", "2a", 0.7399, 0, 0.2454], ["O", "4b", 0.2429, 0.1623, 0.2642], ["O", "4b", 0.252, 0.3345, 0.7441]], "relaxed_in": "r²SCAN+U (U = 2.5 eV on Fe)", "starting_structure": "a calculated one from the Alexandria database"}, "ground_state": {"method": "r²SCAN+U", "program": "dft", "energy_above_hull_meV_per_atom": 14, "band_gap_eV": 2.99, "magnetic_order": "antiferromagnetic"}, "notes_on_the_results": {"notes": ["The remaining notes are on the crystal's structure and ground state.", "The crystal's relaxation began in space group C2/m with 12 atoms in the primitive cell, and didn't keep that symmetry.", "The lowest calculated mixture of competing phases rests on the fitted energy of Fe, with which that metal's compounds are usually off by 0.1 eV for each of its atoms, and seldom by over 0.3. Alloys and other metal-rich compounds of Fe are left out in r²SCAN+U, and one of them might lower the mixture."]}, "run_times": {"this_property": ["HSE06 single point, 2 runs (24 atoms, 32 k-points, spin-polarised): 52 to 54 s each on 16 vCPUs (AMD EPYC).", "PBEsol+U single point, 2 runs (24 atoms, 12 k-points, spin-polarised): 10 to 14 s each on 4 vCPUs (AMD EPYC).", "PBEsol+U search for the lowest filling of the orbitals (24 atoms, 12 k-points, spin-polarised, light settings): 1.8 min on 4 vCPUs (AMD EPYC).", "Together these used 37 vCPU-minutes."]}}